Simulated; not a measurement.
{"formula": "FeS2", "space_group": "Pa-3", "property": "relaxed structure and ground state", "method": {"name": "MS2", "program": "VASP 6.6.1", "in_general": "The crystal is relaxed with density functional theory in VASP, a plane-wave PAW code, using MS2, a meta-GGA functional, with spin. DFT starts from a learned potential's guess (PET-MAD or PET-OMat) where that lies near the starting structure, and from the starting structure too where the guess goes far. A few collinear magnetic orders are tried wherever a moment survives, and the relaxation keeps the starting symmetry unless such an order lowers it. All this is at 0 K, for perfectly ordered crystals, without zero-point energy, spin–orbit coupling, a Hubbard U or long-range dispersion forces. VASP gives the energies, forces and stresses, and our own optimiser moves the atoms and the cell, with the stress corrected for the finite cutoff. In our tests, runs on one structure settled in states up to 0.17 eV per atom apart, and volumes were up to 8% too small."}, "values": {"volume_Å3_per_atom": 13.33, "density_g_per_cm3": 4.98, "formation_energy_eV_per_atom": -0.681, "band_gap_eV": 1.59, "least_direct_gap_eV": 1.64, "magnetic_order": "none"}, "structure": {"cell": {"a": 5.429}, "sites": [["Fe", "4a", 0, 0, 0], ["S", "8c", 0.3875, 0.3875, 0.3875]], "relaxed_in": "MS2", "starting_structure": "a measured one from the Crystallography Open Database", "before_relaxation": {"space_group": "Pa-3", "cell": {"a": 5.418}, "sites": [["Fe", "4a", 0, 0, 0], ["S", "8c", 0.3848, 0.3848, 0.3848]]}}, "measured": ["Measured at 295 K: a = 5.418 Å (Zuñiga-Puelles et al., Dalton Transactions, 2019; COD 7700358). The relaxed volume is 0.6% larger. In the measured cell, the relaxed fractional coordinates put every atom within 0.03 Å of its measured place."], "notes_on_the_results": {"notes": ["Relaxed FeS₂: space group Pa-3, 12 atoms in the primitive cell, 13.33 Å³ per atom, 4.98 g/cm³", "Neighbours: Fe has 6 S at 2.27 Å [FeS₆ octahedron, angles 86 to 94°]. S has 1 S at 2.12 Å and 3 Fe at 2.27 Å. The shortest Fe–Fe distance is 3.84 Å.", "Formation energy: −0.681 eV per atom, from ferromagnetic bcc Fe (space group Im-3m) and orthorhombic S₈ (space group Fddd).", "Magnetism: no moments. No lower state came from starting with parallel or opposed spins.", "Band gap (MS2): 1.59 eV, indirect, from X to Γ. The least direct gap is 1.64 eV, at Γ."]}, "run_times": {"this_calculation": ["VASP, MS2 single point, 4 runs (12 atoms): from 84 s (32 k-points, light settings) to 5.7 min (128 k-points, spin-polarised, light settings) on 4 vCPUs, summing to 13 min.", "VASP, MS2 single point, 4 runs (spin-polarised, light settings): from 58 min to 4.7 h (both of those: 24 atoms, 64 k-points) on 16 vCPUs, summing to 10 h.", "The learned potential PET-OMat, finite-difference Hessian to precondition DFT's relaxation (12 atoms): 9 s on 4 vCPUs (AMD EPYC).", "VASP, MS2 relaxation (12 atoms, 32 k-points, 5 steps): 9.2 min on 4 vCPUs (AMD EPYC).", "VASP, MS2 single point with band energies (12 atoms, 54 k-points, bands at 48 k-points): 5.4 min on 16 vCPUs (AMD EPYC).", "Together these used 170 vCPU-hours."]}}